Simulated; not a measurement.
{"formula": "TaON", "space_group": "P2_1/c", "property": "point defect", "of": {"defect": "Er on Ta's site"}, "method": {"name": "HSE06 supercell at one k-point, with the atoms relaxed from where r²SCAN left them after a search in PBEsol, and corrected for its size, with r²SCAN's changes of energy in a larger supercell of 192 atoms, with the 4f electrons of Er held in the core, as many as Er³⁺ has", "program": "VASP 6.6.1, with our DFT code for the band gap and the permittivities, and pydefect 0.10.1 for the correction", "known_error": "This sort of defect wasn't checked systematically, but donors' levels deeper than 0.1 eV were 0.3 eV from measured ones on average, and anion vacancies' 0.5 eV; any level at which the 4f shell of Er gains or loses an electron is missing, and so is any charge that needs one; those tests had no larger supercell and no relaxation in the hybrid."}, "notes": ["Charges from +4 to −2 were calculated, in a supercell of 96 atoms whose images lie 10.4 Å apart. There, at one mean-value k-point, away from Γ, VASP relaxed 75 defect structures with PBEsol, and then, with r²SCAN, the best at each charge that the defect held. A relaxation stops, often at its first step in the second functional, once it is predicted to gain under 4 meV more in the first or 8 meV in the second, and that gain is counted. One that runs out of steps may have up to 50 meV left. The size correction (after Kumagai and Oba) uses a static permittivity of 19 to 33 by axis.", "The remaining notes are on the crystal's structure and ground state.", "The gap in r²SCAN is typically 20 to 30% too narrow, by our tests."], "caution": "Some of these results are doubtful; see the notes after them.", "values": {"stable_charges": null, "transition_levels": null}, "structure": {"cell": {"a": 4.972, "b": 5.035, "c": 5.186, "beta": 99.64}, "sites": [["Ta", "4e", 0.207, 0.0453, 0.2839], ["O", "4e", 0.4378, 0.1742, 0.653], ["N", "4e", 0.0557, 0.744, 0.5211]], "relaxed_in": "r²SCAN", "starting_structure": "a measured one from the Crystallography Open Database"}, "ground_state": {"method": "r²SCAN", "program": "our DFT code", "energy_above_hull_meV_per_atom": 0, "magnetic_order": "none"}, "notes_on_the_results": {"notes": ["VASP then relaxed the perfect cell and seven of the defect's structures in HSE06, on the same lattice. The perfect cell's atoms moved by up to 0.01 Å, which gained 0.03 eV, and the defect's structures were given the same moves beforehand. The valence-band top is the perfect cell's highest level, moved by r²SCAN's step from its k-point to the true top. The gap of 3.15 eV is HSE06's by our DFT code on r²SCAN's structure, plus the 0.03 eV by which relaxing widened it at the cell's k-point. These values leave out spin–orbit coupling, which hardly changes the ground state's gap.", "With r²SCAN, VASP also relaxed the states that are stable or nearly so in a larger supercell, of 192 atoms whose images lie 13.1 Å apart, and corrected them likewise. That changed their energies by +0.37 eV at +4, +0.11 eV at +3, +0.25 eV at +2, +0.13 eV at +1, −0.08 eV at 0 and −0.03 eV at −2. HSE06 wasn't run in that cell, and its energies at those charges are given the same changes.", "Its levels in HSE06 aren't settled, since not every run finished soundly.", "Counting from the valence-band top, the study from r²SCAN's energies, in HSE06's gap of 3.12 eV on r²SCAN's structure, has (+4/+1) at 0.71 eV; (+1/−2) unsettled at 0.99 eV. Not all of that study's levels are settled.", "These further numbers aren't settled. By HSE06's own states, at +4, +2, +1, 0 and −2, (+4/+1) lies 0.80 eV above the valence-band top, and (+1/−2) lies 1.04 eV above the valence-band top.", "The remaining notes are on the crystal's structure and ground state.", "Only estimates put some other structures of this formula higher, so one may still be lower. They rest partly on a stored DFT result in ABINIT's r²SCAN, shifted by a fit to the scale of our DFT code's r²SCAN, and partly on a structure that a learned potential relaxed, and DFT didn't."]}, "run_times": {"this_property": ["Our DFT code, r²SCAN single point (12 atoms, 80 k-points): 8 s on 4 vCPUs (AMD EPYC).", "Our DFT code, HSE06 single point with band energies (12 atoms, 80 k-points, bands at 5 k-points): 49 s on 16 vCPUs (AMD EPYC).", "Our DFT code, r²SCAN single point with band energies (12 atoms, 160 k-points, bands at 4 k-points): 14 s on 4 vCPUs (AMD EPYC).", "Our DFT code, r²SCAN DFPT Γ-point phonons, permittivity and Born charges with their ground state (12 atoms, 120 k-points, further k-points of its own for the field's response): 18 s on 16 vCPUs (AMD EPYC).", "pydefect, finite-size charge corrections, 78 runs: 2 to 5 s each on 4 vCPUs, summing to 3.4 min.", "Its runs, timed or not, include those on the perfect crystal, and the semilocal search for the defect's structures."]}}